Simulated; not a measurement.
{"property": "how strain changes a hop's barrier", "host": "bcc Nb", "formula": "Nb", "defect": "a vacancy of Nb", "symbol": "v_Nb", "method": "Plane-wave PAW DFT, in a supercell of 128 sites with 4×4×4 k-points, Methfessel–Paxton smearing of 0.2 eV and the defect's own symmetry, at 0 K and without vibrations, dispersion or spin–orbit coupling. The hop is a nearest neighbour's into the vacancy, and no other path was searched. PBEsol relaxed the atoms to 0.005 eV/Å without strain, and to 0.01 at each strain of the series. The saddle, to twice those forces, came from a minimum-mode search on 2×2×2 k-points that tested its curvature and order once but not its ends, and was mostly followed by relaxations across that mode and our own Newton steps along it. r²SCAN and RPBE each moved the atoms again, without strain. Each method has its own lattice and elastic constants, and its cutoff's middle is 390 eV in PBEsol, 450 eV in r²SCAN and 390 eV in RPBE. Each relaxed cell was searched for lower electronic states of that symmetry. A strained one starts from the unstrained structure and magnetic order, so another form may come lower under strain. Dipoles come from the stress less the perfect supercell's, averaged over the defect's own symmetry.", "known_error": "This kind missed its check against measurements. The main methods missed five measured migration volumes, all small and four of them in metals, by 93% of their mean size on average, and one in its sign. PBEsol came within 15% on average of ten activation volumes of diffusion in Cu, Ag, Au and Al, but those are mostly the vacancy's formation. Five interstitials' anisotropies at rest in bcc metals came within 4% on average, though four were measured only as one range. No compound or saddle's anisotropy was checked. The k-mesh suits the barrier and the migration volume, in which its error mostly cancels, but is coarse for each state's own relaxation volume and dipole. ", "definitions": "Strain and stress are positive in tension. The conventional cell's a lies along x and its b in the plane of x and y, and tensors are listed as xx, yy, zz, yz, xz and xy. The elastic dipole is minus the formation energy's slope in the strain, with the atoms' chemical potentials fixed. The relaxation volume is that energy's slope in the pressure, where 1 Å³ is 6.24 meV/GPa. It's the crystal's change of volume at a fixed number of sites. An atom's listed neighbours are only its nearest, and may leave out bonds that are over about a tenth longer. So these volumes and the series leave out the new site that a vacancy's atom may take elsewhere, which its formation volume and enthalpy would include. The barrier is the saddle's energy over the lowest form's, which needn't lie beside it, and leaves out the defect's formation. The migration dipole is the saddle's less the mean over the lowest form's orientations, and a positive migration volume means that pressure raises the barrier. Under biaxial strain the crystal is a film on the named plane with a free face, and under uniaxial stress a bar along the named direction with free sides, both by linear elasticity. Slopes are for the printed orientation under each equivalent plane or direction. The series takes at each sign the one that lowers the energy most, as if the defect could turn, and does so for the form and the saddle separately, so it gives the easiest copy of this hop, which needn't be enough for long-range travel. The barrier's slopes hold only while a strain splits the lowest form's orientations by less than kT.", "notes": ["PBEsol's C44 for niobium is about half the measured one.", "The test that the saddle is of first order didn't settle."], "host_crystal": {"space_group": "Im-3m", "a_b_c_Å": {"PBEsol": [3.271, 3.271, 3.271], "r²SCAN": [3.303, 3.303, 3.303], "RPBE": [3.329, 3.329, 3.329]}, "volume_per_atom_Å3": {"PBEsol": 17.51, "r²SCAN": 18.02, "RPBE": 18.45}, "bulk_modulus_GPa": {"PBEsol": 182, "r²SCAN": 175, "RPBE": 163}, "elastic_constants_in_PBEsol_GPa": {"C11": 265, "C12": 141, "C44": 15}}, "lowest_form": {"structure_in_PBEsol": {"point_group_within_0.04_Å": "m-3m", "in_words": "A site of Nb, which in the perfect crystal has 8 neighbours at a mean 2.83 Å, is empty, with 8 Nb at 2.71 Å from its middle.", "nearest_atoms_Å": ["Nb 1.56 1.56 -1.56", "Nb -1.56 -1.56 1.56", "Nb -1.56 -1.56 -1.56", "Nb -1.56 1.56 -1.56", "Nb 1.56 1.56 1.56", "Nb 1.56 -1.56 -1.56", "Nb 1.56 -1.56 1.56", "Nb -1.56 1.56 1.56"]}, "elastic_dipole_eV": {"PBEsol": [-8.7, -8.7, -8.7, 0.0, 0.0, 0.0], "r²SCAN": [-8.4, -8.4, -8.4, 0.0, 0.0, 0.0], "RPBE": [-7.9, -7.9, -7.9, 0.0, 0.0, 0.0]}, "relaxation_volume_Å3": {"PBEsol": -7.7, "r²SCAN": -7.7, "RPBE": -7.7}}, "saddle": {"structure_in_PBEsol": {"point_group_within_0.04_Å": "-3m", "in_words": "One Nb lies between the sites, with 6 Nb at 2.81 Å. A site of Nb, which in the perfect crystal has 8 neighbours at a mean 2.83 Å, is empty, with 1 Nb at 2.48 Å, 3 Nb at 2.77 Å and 3 Nb at 2.93 Å from its middle. A site of Nb, which in the perfect crystal has 8 neighbours at a mean 2.83 Å, is empty, with 1 Nb at 2.53 Å and 6 Nb at 2.79 to 2.92 Å from its middle. The host's other largest moves are Nb by 0.33 Å and Nb by 0.33 Å.", "nearest_atoms_Å": ["Nb 0.00 0.00 0.00", "Nb -2.26 -2.26 2.26", "Nb 2.26 2.26 -2.26", "Nb -2.37 -2.37 -0.89", "Nb 2.37 -0.89 -2.37", "Nb 2.37 2.37 0.89", "Nb 0.89 -2.37 2.37", "Nb -0.89 2.37 -2.37", "Nb -2.37 0.89 2.37", "Nb 2.54 -0.85 0.85", "Nb -2.54 0.85 -0.85", "Nb -0.85 2.54 0.85", "Nb -0.85 -0.85 -2.54", "Nb 0.85 0.85 2.54", "Nb 0.85 -2.54 -0.85"]}, "Bader_charges_and_volumes_in_PBEsol": "Nb +0.12 e and 20.4 Å³", "elastic_dipole_eV": {"PBEsol": [-8.9, -8.9, -8.9, 2.9, 2.9, -2.9], "r²SCAN": [-8.8, -8.8, -8.8, 3.3, 3.3, -3.3], "RPBE": [-7.8, -7.8, -7.8, 2.8, 2.8, -2.8]}, "relaxation_volume_Å3": {"PBEsol": -7.8, "r²SCAN": -8.1, "RPBE": -7.7}}, "hop": {"largest_moves_between_its_ends": "Nb by (-1.6, -1.6, 1.6) Å", "barrier_eV": {"PBEsol": 0.41, "r²SCAN": 0.38, "RPBE": 0.44}, "migration_dipole_eV": {"PBEsol": [-0.1, -0.1, -0.1, 2.9, 2.9, -2.9], "r²SCAN": [-0.4, -0.4, -0.4, 3.3, 3.3, -3.3], "RPBE": [0.0, 0.0, 0.0, 2.8, 2.8, -2.8]}, "migration_volume_Å3": {"PBEsol": -0.1, "r²SCAN": -0.3, "RPBE": 0.0}, "slopes_of_the_barrier": {"meV_per_%_of_biaxial_strain": {"(1 1 0), (1 0 -1), (0 1 -1)": {"PBEsol": -72, "r²SCAN": -82, "RPBE": -71}, "(1 -1 0), (1 0 1), (0 1 1)": {"PBEsol": 74, "r²SCAN": 85, "RPBE": 70}}, "meV_per_%_of_strain_under_uniaxial_stress": {"[1 0 0], [0 1 0], [0 0 1]": {"PBEsol": 0, "r²SCAN": 1, "RPBE": 0}}}, "classical_rates_with_an_assumed_prefactor_of_1e13_per_s": {"at_400_°C": {"log10_of_hops_per_s": {"PBEsol": 9.9, "r²SCAN": 10.2, "RPBE": 9.7}, "factor_at_1_GPa_of_pressure": {"PBEsol": 1.0, "r²SCAN": 1.0, "RPBE": 1.0}, "range_of_the_methods_in_decades": 0.5}}}, "agreement_of_the_methods": "Each of the defect's volumes and slopes has 3 methods. Of the 4 that aren't close to zero, they agree on every sign, and their range is a median 9% of the largest size.", "series_in_PBEsol": {"hydrostatic_pressure": {"volume_change_%": [-1.5, 0.0, 1.5], "pressure_GPa": [2.82, 0.0, -2.65], "lowest_form": {"mean_distance_from_an_empty_site_of_Nb_to_its_neighbours_Å": [2.687, 2.707, 2.729]}, "saddle": {"mean_distance_from_an_empty_site_of_Nb_to_its_neighbours_less_any_that_has_left_its_site_Å": [2.784, 2.803, 2.821]}, "barrier_eV": [0.41, 0.412, 0.414]}, "biaxial_strain_on_(1 1 0)_unless_another_is_named": {"strain_%": [-2.0, -1.0, 0.0, 1.0, 2.0], "stress_GPa": [-2.98, -1.47, 0.0, 1.09, 1.8], "volume_change_per_unit_strain": 0.49, "lowest_form": {"mean_distance_from_an_empty_site_of_Nb_to_its_neighbours_Å": [2.694, 2.7, 2.707, 2.714, 2.721]}, "saddle": {"plane": ["(1 -1 0)", "(1 -1 0)", null, "(1 1 0)", "(1 1 0)"], "mean_distance_from_an_empty_site_of_Nb_to_its_neighbours_less_any_that_has_left_its_site_Å": [2.793, 2.798, 2.803, 2.809, 2.814]}, "barrier_eV": [0.315, 0.345, 0.412, 0.353, 0.347]}, "uniaxial_stress_along_[1 0 0]_unless_another_is_named": {"strain_%": [-1.0, 0.0, 1.0], "stress_GPa": [-1.64, 0.0, 1.69], "volume_change_per_unit_strain": 0.3, "lowest_form": {"mean_distance_from_an_empty_site_of_Nb_to_its_neighbours_Å": [2.703, 2.707, 2.711]}, "saddle": {"mean_distance_from_an_empty_site_of_Nb_to_its_neighbours_less_any_that_has_left_its_site_Å": [2.798, 2.803, 2.806]}, "barrier_eV": [0.401, 0.412, 0.4]}}, "run_times": ["PBEsol relaxation and search for lower states of the perfect supercell, in the DFT code (128 atoms): 72 s on 32 vCPUs (AMD EPYC).", "PBEsol relaxation and search for lower states, in the DFT code, 2 runs (127 atoms): 233 to 311 s each on 32 vCPUs (Intel Xeon).", "PBEsol relaxations and searches for lower states under strain of the perfect supercell, in the DFT code, 4 runs (128 atoms): 153 to 750 s each on 32 vCPUs (AMD EPYC).", "PBEsol relaxations and searches for lower states under strain, in the DFT code, 3 runs (127 atoms): 410 to 2,348 s each on 32 vCPUs (AMD EPYC, Intel Xeon).", "PBEsol saddle search, in the DFT code (127 atoms): 1,036 s on 32 vCPUs (AMD EPYC).", "PBEsol saddle search and search for lower states, in the DFT code (127 atoms): 512 s on 32 vCPUs (AMD EPYC).", "PBEsol saddle searches and searches for lower states under strain, in the DFT code, 3 runs (127 atoms): 902 to 2,115 s each on 32 vCPUs (AMD EPYC).", "r²SCAN relaxation and search for lower states of the perfect supercell, in the DFT code (128 atoms): 108 s on 32 vCPUs (Intel Xeon).", "r²SCAN relaxation and search for lower states, in the DFT code (127 atoms): 613 s on 32 vCPUs (AMD EPYC).", "r²SCAN saddle search and search for lower states, in the DFT code (127 atoms): 659 s on 32 vCPUs (AMD EPYC).", "RPBE relaxation and search for lower states of the perfect supercell, in the DFT code (128 atoms): 79 s on 32 vCPUs (AMD EPYC).", "RPBE relaxation and search for lower states, in the DFT code (127 atoms): 299 s on 32 vCPUs (AMD EPYC).", "RPBE saddle search and search for lower states, in the DFT code (127 atoms): 410 s on 32 vCPUs (AMD EPYC)."]}